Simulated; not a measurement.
{"series": "Ions by the loss of F from ZrF(NMe2)ₙ, in the gas", "what_changes": "the number of NMe2 ligands, n", "about": "These values are gathered from the members' own records, and the series may have further members that aren't given here. A pair of members is compared in the methods that have both. The methods disagree on it if two put it in opposite orders, each by more than any stated margin, and it's otherwise too close to tell if one is within that margin. Signs are counted likewise. A percentage is null where the mean size is within the margin. Agreement between methods doesn't show that they're right.", "quantities": [{"quantity": "the threshold at 0 K of dissociative attachment, with the electron on what is lost, in eV", "methods_and_checks": ["A threshold is the least energy that an electron has to bring for the parts at rest, with no barrier or resonance calculated, and a negative one means that the step gives out energy. Single points in PySCF, in a triple-zeta basis with diffuse functions (quadruple zeta for CCSD(T)), on ωB97X-D3(BJ) structures, with a shared spin–orbit shift and, unless the value is vertical, zero-point energy. A member may never have been made. Each ion has the lowest form that any start reached. Other isomers weren't searched for, and may lie lower. Thresholds of attachment aren't checked against measurements."], "members": [{"member": "e⁻ + ZrF → Zr + F⁻", "note": "The methods disagree on the spin of ZrF: the quartet is lower in PBE0-D3(BJ) and r²SCAN-D4, by up to 0.18 eV. The relaxed ZrF is taken as the doublet in every method. In the reference determinant of B2GP-PLYP-D3(BJ), ZrF is a mixture of spins (⟨S²⟩ is 0.92, against 0.75 for a pure doublet), which makes B2GP-PLYP-D3(BJ) less sure. Its own record has more doubts.", "ωB97M-V": 3.02, "PBE0-D3(BJ)": 3.06, "r²SCAN-D4": 3.21, "B2GP-PLYP-D3(BJ)": 2.95, "CCSD(T)": 3.09}, {"member": "e⁻ + ZrF(NMe2) → Zr(NMe2) + F⁻", "note": "The methods disagree on the spin of ZrF(NMe2): the singlet is lower in ωB97M-V, by up to 0.04 eV. The relaxed ZrF(NMe2) is taken as the triplet in every method. The methods disagree on the spin of Zr(NMe2): the quartet is lower in r²SCAN-D4, by up to 0.06 eV. The relaxed Zr(NMe2) is taken as the doublet in every method.", "ωB97M-V": 3.27, "PBE0-D3(BJ)": 3.54, "r²SCAN-D4": 3.64, "B2GP-PLYP-D3(BJ)": 3.32, "CCSD(T)": 3.2}, {"member": "e⁻ + ZrF(NMe2)2 → Zr(NMe2)2 + F⁻", "note": "The methods disagree on the spin of Zr(NMe2)2: the triplet is lower in r²SCAN-D4, by up to 0.03 eV. The relaxed Zr(NMe2)2 is taken as the singlet in every method. In ωB97M-V, Zr(NMe2)2 is a mixture of spins (⟨S²⟩ is 0.52, against 0.00 for a pure singlet), and no energy is corrected for that.", "ωB97M-V": 3.58, "PBE0-D3(BJ)": 3.61, "r²SCAN-D4": 3.66, "B2GP-PLYP-D3(BJ)": 3.63}], "agreement": {"margin": 0.05, "all methods": {"on_each_member's_sign": {"agree": 3, "disagree": 0}, "on_each_pair's_order": {"agree": 2, "disagree": 0, "too_close_to_tell": 1}}, "PBE0-D3(BJ) against ωB97M-V": {"on_each_member's_sign": {"agree": 3, "disagree": 0}, "on_each_pair's_order": {"agree": 3, "disagree": 0}, "mean_difference": 0.113, "mean_absolute_difference_as_percent_of_the_mean_size": 3.4, "mean_absolute_difference_in_changes_between_members_as_percent_of_their_mean_size": 42.9}, "r²SCAN-D4 against ωB97M-V": {"on_each_member's_sign": {"agree": 3, "disagree": 0}, "on_each_pair's_order": {"agree": 2, "disagree": 0, "too_close_to_tell": 1}, "mean_difference": 0.213, "mean_absolute_difference_as_percent_of_the_mean_size": 6.5, "mean_absolute_difference_in_changes_between_members_as_percent_of_their_mean_size": 51.8}, "B2GP-PLYP-D3(BJ) against ωB97M-V": {"on_each_member's_sign": {"agree": 3, "disagree": 0}, "on_each_pair's_order": {"agree": 3, "disagree": 0}, "mean_difference": 0.01, "mean_absolute_difference_as_percent_of_the_mean_size": 1.7, "mean_absolute_difference_in_changes_between_members_as_percent_of_their_mean_size": 21.4}, "CCSD(T) against ωB97M-V": {"on_each_member's_sign": {"agree": 2, "disagree": 0}, "on_each_pair's_order": {"agree": 1, "disagree": 0}, "mean_difference": 0.0, "mean_absolute_difference_as_percent_of_the_mean_size": 2.2, "mean_absolute_difference_in_changes_between_members_as_percent_of_their_mean_size": 56.0}}}, {"quantity": "the threshold at 0 K of dissociative ionisation, in eV", "methods_and_checks": ["A threshold is the least energy that an electron has to bring for the parts at rest, with no barrier or resonance calculated, and a negative one means that the step gives out energy. Single points in PySCF, in a triple-zeta basis with diffuse functions (quadruple zeta for CCSD(T)), on ωB97X-D3(BJ) structures, with a shared spin–orbit shift and, unless the value is vertical, zero-point energy. A member may never have been made. Each ion has the lowest form that any start reached. Other isomers weren't searched for, and may lie lower. The check that follows covers only the members that are marked as within it. On 16 measured thresholds of dissociative ionisation (of halomethanes, three hydrides and three carbonyls), ωB97M-V is off by a mean of 0.25 eV (2.1%), which passes the limit of 3% that was set beforehand, as do its trends."], "members": [{"member": "e⁻ + ZrF → Zr⁺ + F + 2 e⁻", "note": "The methods disagree on the spin of ZrF: the quartet is lower in PBE0-D3(BJ) and r²SCAN-D4, by up to 0.18 eV. The relaxed ZrF is taken as the doublet in every method. In the reference determinant of B2GP-PLYP-D3(BJ), ZrF is a mixture of spins (⟨S²⟩ is 0.92, against 0.75 for a pure doublet), which makes B2GP-PLYP-D3(BJ) less sure. Its own record has more doubts.", "ωB97M-V": 12.92, "PBE0-D3(BJ)": 12.6, "r²SCAN-D4": 12.85, "B2GP-PLYP-D3(BJ)": 12.82, "CCSD(T)": 13.06}, {"member": "e⁻ + ZrF(NMe2) → Zr(NMe2)⁺ (rearranged) + F + 2 e⁻", "note": "Zr(NMe2)⁺ has 1 new Zr–C contact at a bonding distance (2.59 Å) and 1 new Zr–H contact at a bonding distance (2.32 Å). So this value isn't comparable with an intact ion's. The methods disagree on the spin of ZrF(NMe2): the singlet is lower in ωB97M-V, by up to 0.04 eV. The relaxed ZrF(NMe2) is taken as the triplet in every method.", "ωB97M-V": 12.34, "PBE0-D3(BJ)": 12.26, "r²SCAN-D4": 12.41, "B2GP-PLYP-D3(BJ)": 12.33, "CCSD(T)": 12.42}, {"member": "e⁻ + ZrF(NMe2)2 → Zr(NMe2)2⁺ + F + 2 e⁻", "ωB97M-V": 12.4, "PBE0-D3(BJ)": 12.24, "r²SCAN-D4": 12.38, "B2GP-PLYP-D3(BJ)": 12.31}], "agreement": {"margin": 0.05, "all methods": {"on_each_member's_sign": {"agree": 3, "disagree": 0}, "on_each_pair's_order": {"agree": 2, "disagree": 0, "too_close_to_tell": 1}}, "PBE0-D3(BJ) against ωB97M-V": {"on_each_member's_sign": {"agree": 3, "disagree": 0}, "on_each_pair's_order": {"agree": 2, "disagree": 0, "too_close_to_tell": 1}, "mean_difference": -0.187, "mean_absolute_difference_as_percent_of_the_mean_size": 1.5, "mean_absolute_difference_in_changes_between_members_as_percent_of_their_mean_size": 41.4}, "r²SCAN-D4 against ωB97M-V": {"on_each_member's_sign": {"agree": 3, "disagree": 0}, "on_each_pair's_order": {"agree": 2, "disagree": 0, "too_close_to_tell": 1}, "mean_difference": -0.00667, "mean_absolute_difference_as_percent_of_the_mean_size": 0.4, "mean_absolute_difference_in_changes_between_members_as_percent_of_their_mean_size": 24.1}, "B2GP-PLYP-D3(BJ) against ωB97M-V": {"on_each_member's_sign": {"agree": 3, "disagree": 0}, "on_each_pair's_order": {"agree": 2, "disagree": 0, "too_close_to_tell": 1}, "mean_difference": -0.0667, "mean_absolute_difference_as_percent_of_the_mean_size": 0.5, "mean_absolute_difference_in_changes_between_members_as_percent_of_their_mean_size": 15.5}, "CCSD(T) against ωB97M-V": {"on_each_member's_sign": {"agree": 2, "disagree": 0}, "on_each_pair's_order": {"agree": 1, "disagree": 0}, "mean_difference": 0.11, "mean_absolute_difference_as_percent_of_the_mean_size": 0.9, "mean_absolute_difference_in_changes_between_members_as_percent_of_their_mean_size": 10.3}}}, {"quantity": "the threshold at 0 K of dissociative attachment, with the electron on what remains, in eV", "methods_and_checks": ["A threshold is the least energy that an electron has to bring for the parts at rest, with no barrier or resonance calculated, and a negative one means that the step gives out energy. Single points in PySCF, in a triple-zeta basis with diffuse functions (quadruple zeta for CCSD(T)), on ωB97X-D3(BJ) structures, with a shared spin–orbit shift and, unless the value is vertical, zero-point energy. A member may never have been made. Each ion has the lowest form that any start reached. Other isomers weren't searched for, and may lie lower. Thresholds of attachment aren't checked against measurements."], "members": [{"member": "e⁻ + ZrF → Zr⁻ + F", "note": "The methods disagree on the spin of ZrF: the quartet is lower in PBE0-D3(BJ) and r²SCAN-D4, by up to 0.18 eV. The relaxed ZrF is taken as the doublet in every method. In the reference determinant of B2GP-PLYP-D3(BJ), ZrF is a mixture of spins (⟨S²⟩ is 0.92, against 0.75 for a pure doublet), which makes B2GP-PLYP-D3(BJ) less sure. Its own record has more doubts.", "ωB97M-V": 6.07, "PBE0-D3(BJ)": 5.67, "r²SCAN-D4": 5.82, "B2GP-PLYP-D3(BJ)": 6.11, "CCSD(T)": 6.12}, {"member": "e⁻ + ZrF(NMe2) → Zr(NMe2)⁻ + F", "note": "The methods disagree on the spin of ZrF(NMe2): the singlet is lower in ωB97M-V, by up to 0.04 eV. The relaxed ZrF(NMe2) is taken as the triplet in every method. In the reference determinant of B2GP-PLYP-D3(BJ), Zr(NMe2)⁻ is a mixture of spins (⟨S²⟩ is 2.20, against 2.00 for a pure triplet), which makes B2GP-PLYP-D3(BJ) less sure.", "ωB97M-V": 6.18, "PBE0-D3(BJ)": 6.19, "r²SCAN-D4": 6.34, "B2GP-PLYP-D3(BJ)": 6.34, "CCSD(T)": 6.13}, {"member": "e⁻ + ZrF(NMe2)2 → Zr(NMe2)2⁻ + F", "note": "In the reference determinant of B2GP-PLYP-D3(BJ), Zr(NMe2)2⁻ is a mixture of spins (⟨S²⟩ is 0.98, against 0.75 for a pure doublet), which makes B2GP-PLYP-D3(BJ) less sure.", "ωB97M-V": 6.56, "PBE0-D3(BJ)": 6.51, "r²SCAN-D4": 6.64, "B2GP-PLYP-D3(BJ)": 6.66}], "agreement": {"margin": 0.05, "all methods": {"on_each_member's_sign": {"agree": 3, "disagree": 0}, "on_each_pair's_order": {"agree": 2, "disagree": 0, "too_close_to_tell": 1}}, "PBE0-D3(BJ) against ωB97M-V": {"on_each_member's_sign": {"agree": 3, "disagree": 0}, "on_each_pair's_order": {"agree": 3, "disagree": 0}, "mean_difference": -0.147, "mean_absolute_difference_as_percent_of_the_mean_size": 2.4, "mean_absolute_difference_in_changes_between_members_as_percent_of_their_mean_size": 83.7}, "r²SCAN-D4 against ωB97M-V": {"on_each_member's_sign": {"agree": 3, "disagree": 0}, "on_each_pair's_order": {"agree": 3, "disagree": 0}, "mean_difference": -0.00333, "mean_absolute_difference_as_percent_of_the_mean_size": 2.6, "mean_absolute_difference_in_changes_between_members_as_percent_of_their_mean_size": 83.7}, "B2GP-PLYP-D3(BJ) against ωB97M-V": {"on_each_member's_sign": {"agree": 3, "disagree": 0}, "on_each_pair's_order": {"agree": 3, "disagree": 0}, "mean_difference": 0.1, "mean_absolute_difference_as_percent_of_the_mean_size": 1.6, "mean_absolute_difference_in_changes_between_members_as_percent_of_their_mean_size": 24.5}, "CCSD(T) against ωB97M-V": {"on_each_member's_sign": {"agree": 2, "disagree": 0}, "on_each_pair's_order": {"agree": 0, "disagree": 0, "too_close_to_tell": 1}, "mean_difference": 0.0, "mean_absolute_difference_as_percent_of_the_mean_size": 0.8, "mean_absolute_difference_in_changes_between_members_as_percent_of_their_mean_size": 90.9}}}]}